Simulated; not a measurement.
{"material": "amorphous Ge₂₀Sb₂₀Si₁₄Te₄₆", "family": "selector and phase-change alloys", "design": {"base": "Te", "second": "Sb", "second_percent": 20, "third": "Si", "third_percent": 14, "fourth": "Ge", "fourth_percent": 20}, "nominal_atomic_percent": {"Ge": 20.0, "Sb": 20.0, "Si": 14.0, "Te": 46.0}, "method": "One cell of this glass, which learned potentials quenched from the melt and DFT then relaxed. One cell's values scatter about the glass's. The melts were cooled under a load, which was chosen to bring six trial glasses near their measured densities. So fast a quench leaves more disorder than a real glass has, and the composition may really crystallise or unmix. VASP then calculated the cells in r²SCAN+rVV10 at one k-point, without spin. A cell counts as relaxed if no force is over 0.15 eV/Å. A learned potential proposes how the ions follow a strain or a field, and directions in which it slides are pinned. That can leave one cell's modulus a fifth too high. The moduli are Voigt's averages, an upper bound. Neighbours are counted within 0.4 Å of the sum of their covalent radii but not across four-membered rings, and their means are over the atoms. The mean bond length averages each kind of bond's median. The formation energy is from the elements' crystals and molecules, whose runs had their own cutoff and k-meshes, with no correction. The electrons' responses are plain r²SCAN's. The spectrum is of independent electrons on a finer mesh, with the empty bands raised by HSE06's shift. Tauc's line is fitted where α is 100,000 to 400,000 per cm. The index is at 1550 nm, from that spectrum alone. The index leaves out the defects' absorption, below the Tauc gap or under 0.25 eV in r²SCAN. A nearly gapless cell's index can be a fifth from the others'.", "check_against_measurements": {"summary": "Against measurements on chalcogenide films and glasses, this method's mean error, and its root-mean-square error in a change, were: density 3% low and 4% (32 cases, and 1 with no value); Young's modulus 14% low and 20% (32 cases); index 7% high and 11% (18 cases); dielectric constant κ 4% high and 24% (8 cases, and 2 with no value); Tauc gap 22% low and 29% (27 cases). Over amorphous materials of all sorts, they were 1% high and 2% for 50 bond lengths, and 1% high and 13% for 53 coordination numbers. Between like materials the Tauc gap did no better than predicting no change. There were too few cases to judge dielectric constant κ. No formation energy or thermal conductivity was compared.", "properties": {"density": {"bar": "met", "least_change_taken_as_resolved": "10%"}, "Young's modulus": {"bar": "missed, with an error in a change of 20%, against a bar of 13% and 44% for predicting no change", "least_change_taken_as_resolved": "22%"}, "refractive index": {"bar": "missed, with an error in a change of 11%, against a bar of 3.5% and 22% for predicting no change", "least_change_taken_as_resolved": "13%"}, "mean bond length": {"bar": "missed, with an error in a change of 2.7% among films, against a bar of 2% and 22% for predicting no change", "least_change_taken_as_resolved": "4%"}, "mean coordination number": {"bar": "missed, with an error in a change of 13% (15% among films), against a bar of 10% and 69% for predicting no change", "least_change_taken_as_resolved": "17%"}}, "failed": {"Tauc gap, between like materials": "an error in a change of 29%, against a bar of 9% and 24% for predicting no change"}}, "atoms_in_the_cell": {"Ge": 20, "Sb": 20, "Si": 14, "Te": 46}, "density_g_per_cm3": 5.094, "youngs_modulus_gpa": 22.935, "mean_coordination": 2.96, "mean_bond_length_angstrom": 2.674, "formation_energy_ev_per_atom": 0.059, "bulk_modulus_gpa": 17.075, "shear_modulus_gpa": 8.986, "failures": [], "structure_from_the_learned_potential": {"cubic_cell_side_angstrom": 14.783, "positions_angstrom": {"Ge": [[8.307, 7.606, 13.926], [2.687, 0.549, 5.489], [1.284, 0.4, 0.47], [13.369, 0.265, 3.722], [8.365, 3.855, 7.107], [11.681, 3.138, 5.322], [2.487, 8.345, 14.422], [0.353, 13.544, 8.525], [4.987, 5.528, 0.104], [4.818, 1.099, 4.002], [9.853, 7.652, 12.07], [10.804, 11.968, 4.844], [4.259, 12.689, 0.366], [14.198, 13.376, 12.125], [8.471, 5.948, 2.82], [0.067, 6.9, 12.79], [3.619, 6.369, 6.716], [8.208, 2.372, 10.785], [0.61, 1.496, 4.385], [5.964, 9.173, 1.488]], "Sb": [[5.911, 7.203, 12.963], [5.745, 2.775, 8.333], [8.453, 9.723, 0.747], [13.161, 10.027, 10.476], [13.451, 11.033, 13.143], [7.756, 11.658, 4.096], [0.459, 5.375, 3.208], [2.88, 7.422, 4.233], [0.326, 8.276, 5.318], [12.601, 1.969, 10.41], [14.195, 11.21, 5.112], [11.631, 2.126, 2.822], [6.262, 6.871, 9.855], [4.523, 9.508, 5.458], [5.023, 11.043, 3.085], [1.151, 9.25, 12.143], [14.494, 3.759, 5.535], [5.401, 1.284, 1.265], [8.125, 13.617, 12.712], [7.47, 0.481, 9.023]], "Si": [[11.662, 6.407, 12.976], [3.099, 11.503, 6.345], [2.272, 6.864, 8.702], [14.305, 0.445, 13.634], [8.741, 5.571, 0.378], [9.23, 9.939, 9.484], [13.346, 13.415, 1.916], [1.288, 2.13, 2.17], [8.329, 1.03, 4.731], [4.742, 9.068, 14.208], [2.595, 14.413, 7.78], [10.726, 9.77, 11.271], [1.887, 3.17, 8.623], [8.88, 6.582, 10.114]], "Te": [[4.58, 11.208, 12.928], [3.545, 0.38, 13.947], [9.816, 4.23, 9.643], [6.805, 3.031, 4.406], [14.695, 6.971, 7.806], [0.872, 12.709, 1.125], [3.474, 3.345, 2.396], [9.365, 1.392, 12.922], [3.114, 8.781, 10.102], [14.231, 3.604, 1.254], [14.295, 2.671, 12.53], [9.927, 1.459, 6.712], [10.037, 7.854, 8.257], [12.148, 14.72, 0.082], [11.982, 9.922, 6.216], [10.235, 5.265, 5.672], [2.804, 3.85, 6.347], [1.625, 13.005, 10.855], [14.502, 1.905, 8.24], [2.215, 4.94, 10.359], [7.351, 10.4, 6.579], [1.693, 9.273, 1.907], [6.796, 9.694, 10.104], [13.195, 5.81, 11.062], [2.099, 5.751, 14.144], [5.994, 3.735, 11.015], [12.122, 11.311, 2.469], [6.68, 14.04, 5.398], [3.381, 1.333, 9.543], [6.882, 13.472, 0.56], [5.889, 14.26, 11.15], [9.571, 0.135, 2.808], [9.216, 12.009, 8.048], [7.003, 3.83, 14.508], [9.514, 8.418, 2.968], [12.249, 13.993, 10.488], [13.11, 7.079, 3.793], [4.464, 12.706, 8.066], [13.09, 7.723, 14.578], [10.828, 4.393, 14.257], [10.646, 11.407, 13.207], [2.458, 12.964, 4.381], [5.881, 6.711, 2.447], [12.717, 13.741, 5.873], [0.951, 10.935, 7.573], [6.262, 6.378, 6.945]]}}, "structure_relaxed_by_dft": {"cubic_cell_side_angstrom": 14.901, "positions_angstrom": {"Ge": [[8.48, 7.614, 14.012], [2.605, 0.439, 5.571], [1.337, 0.314, 0.473], [13.388, 0.405, 3.848], [8.229, 3.998, 7.48], [11.453, 3.54, 5.455], [2.417, 8.602, 14.569], [0.245, 13.526, 8.592], [5.127, 5.532, 0.343], [4.693, 1.07, 4.121], [10.021, 7.583, 12.137], [10.833, 12.088, 4.926], [4.317, 12.61, 0.466], [14.379, 13.504, 12.178], [8.961, 6.199, 2.504], [0.203, 6.996, 12.83], [3.654, 6.369, 6.793], [8.18, 2.318, 11.02], [0.651, 1.506, 4.367], [6.146, 9.137, 1.582]], "Sb": [[6.016, 7.138, 13.24], [5.895, 2.828, 8.458], [8.574, 9.793, 0.664], [13.345, 10.293, 10.519], [13.498, 11.253, 13.254], [7.698, 11.907, 4.14], [0.87, 5.568, 2.817], [3.018, 7.522, 4.308], [0.386, 8.369, 5.236], [12.864, 2.204, 10.673], [14.277, 11.341, 5.03], [11.643, 2.298, 3.004], [6.292, 6.883, 10.141], [4.631, 9.557, 5.66], [5.006, 10.951, 3.165], [0.947, 9.411, 11.9], [0.192, 4.055, 5.222], [5.472, 1.242, 1.471], [7.91, 13.579, 12.882], [7.444, 0.495, 9.179]], "Si": [[11.853, 6.343, 12.996], [3.095, 11.549, 6.455], [2.238, 6.861, 8.714], [14.56, 0.436, 13.684], [8.976, 5.484, 0.181], [9.423, 9.835, 9.502], [13.398, 13.752, 1.962], [1.297, 2.046, 2.138], [8.231, 1.151, 4.831], [4.799, 9.03, 14.462], [2.455, 14.496, 7.913], [10.905, 9.667, 11.304], [1.711, 3.146, 8.709], [8.928, 6.525, 10.256]], "Te": [[4.948, 11.188, 13.153], [3.695, 0.239, 14.264], [9.816, 4.139, 9.82], [6.524, 3.038, 4.587], [14.824, 6.985, 7.714], [0.764, 12.813, 1.283], [3.452, 3.328, 2.374], [9.288, 1.154, 13.113], [3.064, 8.827, 10.037], [14.347, 3.591, 1.376], [14.899, 2.605, 12.538], [9.853, 1.646, 6.727], [10.015, 7.677, 8.256], [12.363, 0.148, 0.016], [12.11, 9.907, 6.04], [9.396, 5.242, 4.931], [2.834, 3.784, 6.458], [1.599, 12.82, 10.846], [14.247, 2.53, 8.134], [2.205, 4.958, 10.381], [7.494, 10.564, 6.587], [2.011, 9.448, 2.165], [7.01, 9.72, 10.245], [13.431, 5.79, 11.12], [2.248, 5.936, 14.216], [5.959, 3.723, 11.188], [12.031, 11.71, 2.408], [6.585, 14.221, 5.46], [2.955, 1.259, 9.767], [6.873, 13.556, 0.731], [5.768, 14.522, 11.307], [9.508, 0.401, 2.849], [9.534, 11.948, 8.135], [7.132, 3.774, 14.8], [9.992, 8.589, 2.73], [12.424, 14.343, 10.675], [13.44, 6.95, 3.686], [4.379, 12.828, 8.188], [13.221, 7.742, 14.574], [11.054, 4.294, 14.269], [10.676, 11.492, 13.049], [2.461, 12.978, 4.443], [6.29, 6.706, 2.655], [12.788, 13.824, 5.929], [0.827, 11.026, 7.567], [6.264, 6.441, 7.165]]}}, "run_times": ["melt and quench on a learned NEP in LAMMPS, and an anneal on PET-MAD-S 1.6, 6 runs (100 atoms): 639 to 701 s each on 4 vCPUs (Intel Xeon).", "r²SCAN+rVV10 relaxation in VASP, 6 runs (100 atoms): 648 to 1,335 s each on 16 vCPUs (AMD EPYC, Intel Xeon).", "r²SCAN response to a field in VASP, with no result, 2 runs: 56 to 175 s each on 16 vCPUs (AMD EPYC, Intel Xeon).", "r²SCAN+rVV10 elastic constants in VASP, 6 runs (100 atoms): 743 to 1,205 s each on 16 vCPUs (AMD EPYC, Intel Xeon).", "HSE06 levels in VASP, 4 runs (100 atoms): 164 to 199 s each on 16 vCPUs (AMD EPYC, Intel Xeon).", "r²SCAN optical spectrum in VASP, 4 runs (100 atoms): 378 to 687 s each on 16 vCPUs (AMD EPYC, Intel Xeon).", "r²SCAN response to a field in VASP, 2 runs (100 atoms): 1,550 to 2,599 s each on 16 vCPUs (Intel Xeon).", "r²SCAN+rVV10 force constants in VASP (100 atoms): 1,156 s on 16 vCPUs (AMD EPYC)."]}